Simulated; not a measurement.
{"formula": "C8H13ClN4O3", "space_group": "C2", "property": "electric field gradients and quadrupole couplings", "method": {"name": "r²SCAN+rVV10", "program": "dft", "known_error": "In our tests on 74 crystals, 83 quadrupole couplings of various elements lay typically 10% from the measured ones, and within 25% four times in five, though small ones can be far off."}, "notes": ["The gradients are for atoms at rest. Vzz is the tensor's principal value of largest size. A coupling is the size of eQVzz/h, for the isotope's tabulated quadrupole moment Q (Stone, IAEA, INDC(NDS)-0833, 2021). A site's number counts its element's sites in the structure's order.", "Our tests had no ²H, and no ¹⁴N in a molecule. Where water or a CH₃, NH₃ or NH₄ group turns, a measured coupling is an average, and can be far smaller.", "The remaining notes are on the crystal's structure and ground state.", "In a crystal of molecules, the gap in r²SCAN+rVV10 was typically 35 to 45% narrower than by G₀W₀ in our tests."], "caution": "Some of these results are doubtful; see the notes after them.", "values": {"sites": {"C1": {"Vzz_1e21_V_per_m2": 2.81, "asymmetry": 0.16}, "C2": {"Vzz_1e21_V_per_m2": 3.84, "asymmetry": 0.3}, "C3": {"Vzz_1e21_V_per_m2": -2.33, "asymmetry": 0.49}, "C4": {"Vzz_1e21_V_per_m2": -2.03, "asymmetry": 0.05}, "C5": {"Vzz_1e21_V_per_m2": 3.25, "asymmetry": 0.27}, "C6": {"Vzz_1e21_V_per_m2": -2.36, "asymmetry": 0.31}, "C7": {"Vzz_1e21_V_per_m2": 3.2, "asymmetry": 0.37}, "C8": {"Vzz_1e21_V_per_m2": 1.39, "asymmetry": 0.96}, "H1": {"Vzz_1e21_V_per_m2": 2.67, "asymmetry": 0.05, "isotope": "2H", "quadrupole_coupling_size_MHz": 0.185, "highest_NQR_line_MHz": 0.141}, "H2": {"Vzz_1e21_V_per_m2": 2.82, "asymmetry": 0.14, "isotope": "2H", "quadrupole_coupling_size_MHz": 0.195, "highest_NQR_line_MHz": 0.153}, "H3": {"Vzz_1e21_V_per_m2": 2.7, "asymmetry": 0.05, "isotope": "2H", "quadrupole_coupling_size_MHz": 0.187, "highest_NQR_line_MHz": 0.142}, "H4": {"Vzz_1e21_V_per_m2": 3.22, "asymmetry": 0.18, "isotope": "2H", "quadrupole_coupling_size_MHz": 0.223, "highest_NQR_line_MHz": 0.177}, "H5": {"Vzz_1e21_V_per_m2": 2.94, "asymmetry": 0.08, "isotope": "2H", "quadrupole_coupling_size_MHz": 0.203, "highest_NQR_line_MHz": 0.157}, "H6": {"Vzz_1e21_V_per_m2": 2.67, "asymmetry": 0.12, "isotope": "2H", "quadrupole_coupling_size_MHz": 0.185, "highest_NQR_line_MHz": 0.144}, "H7": {"Vzz_1e21_V_per_m2": 2.63, "asymmetry": 0.05, "isotope": "2H", "quadrupole_coupling_size_MHz": 0.182, "highest_NQR_line_MHz": 0.139}, "H8": {"Vzz_1e21_V_per_m2": 2.77, "asymmetry": 0.06, "isotope": "2H", "quadrupole_coupling_size_MHz": 0.191, "highest_NQR_line_MHz": 0.146}, "H9": {"Vzz_1e21_V_per_m2": 2.32, "asymmetry": 0.04, "isotope": "2H", "quadrupole_coupling_size_MHz": 0.16, "highest_NQR_line_MHz": 0.122}, "H10": {"Vzz_1e21_V_per_m2": 2.71, "asymmetry": 0.05, "isotope": "2H", "quadrupole_coupling_size_MHz": 0.187, "highest_NQR_line_MHz": 0.143}, "H11": {"Vzz_1e21_V_per_m2": 2.79, "asymmetry": 0.02, "isotope": "2H", "quadrupole_coupling_size_MHz": 0.193, "highest_NQR_line_MHz": 0.145}, "H12": {"Vzz_1e21_V_per_m2": 2.67, "asymmetry": 0.04, "isotope": "2H", "quadrupole_coupling_size_MHz": 0.185, "highest_NQR_line_MHz": 0.141}, "H13": {"Vzz_1e21_V_per_m2": 1.53, "asymmetry": 0.23, "isotope": "2H", "quadrupole_coupling_size_MHz": 0.106, "highest_NQR_line_MHz": 0.086}, "O1": {"Vzz_1e21_V_per_m2": -13.9, "asymmetry": 0.3, "isotope": "17O", "quadrupole_coupling_size_MHz": 8.59, "highest_NQR_line_MHz": 2.53}, "O2": {"Vzz_1e21_V_per_m2": -13.9, "asymmetry": 0.32, "isotope": "17O", "quadrupole_coupling_size_MHz": 8.6, "highest_NQR_line_MHz": 2.53}, "O3": {"Vzz_1e21_V_per_m2": 10.6, "asymmetry": 0.98, "isotope": "17O", "quadrupole_coupling_size_MHz": 6.53, "highest_NQR_line_MHz": 1.73}, "N1": {"Vzz_1e21_V_per_m2": -7.37, "asymmetry": 0.35, "isotope": "14N", "quadrupole_coupling_size_MHz": 3.64, "highest_NQR_line_MHz": 3.06}, "N2": {"Vzz_1e21_V_per_m2": -3.24, "asymmetry": 0.82, "isotope": "14N", "quadrupole_coupling_size_MHz": 1.6, "highest_NQR_line_MHz": 1.53}, "N3": {"Vzz_1e21_V_per_m2": 3.37, "asymmetry": 0.29, "isotope": "14N", "quadrupole_coupling_size_MHz": 1.67, "highest_NQR_line_MHz": 1.37}, "N4": {"Vzz_1e21_V_per_m2": 2.59, "asymmetry": 0.34, "isotope": "14N", "quadrupole_coupling_size_MHz": 1.28, "highest_NQR_line_MHz": 1.07}, "Cl": {"Vzz_1e21_V_per_m2": 4.29, "asymmetry": 0.75, "Vzz_axis": "at 14° to the line to its nearest atom, an H", "isotope": "35Cl", "quadrupole_coupling_size_MHz": 8.48, "highest_NQR_line_MHz": 4.62}}}, "structure": {"cell": {"a": 16.655, "b": 6.795, "c": 9.593, "beta": 107.99}, "sites": [["C", "4c", 0.0186, 0, 0.2095], ["C", "4c", 0.097, 0.9935, 0.3434], ["C", "4c", 0.1038, 0.4737, 0.2336], ["C", "4c", 0.124, 0.5139, 0.4698], ["C", "4c", 0.1299, 0.0885, 0.8434], ["C", "4c", 0.1881, 0.4552, 0.3045], ["C", "4c", 0.1998, 0.1249, 0.7739], ["C", "4c", 0.2416, 0.9285, 0.7574], ["H", "4c", 0.0087, 0.8559, 0.1555], ["H", "4c", 0.0014, 0.5309, 0.3113], ["H", "4c", 0.0302, 0.1032, 0.1303], ["H", "4c", 0.0459, 0.0609, 0.638], ["H", "4c", 0.0692, 0.466, 0.1186], ["H", "4c", 0.1133, 0.5372, 0.5742], ["H", "4c", 0.1738, 0.1916, 0.6661], ["H", "4c", 0.1927, 0.8343, 0.6874], ["H", "4c", 0.197, 0.8185, 0.1869], ["H", "4c", 0.2031, 0.7028, 0.0339], ["H", "4c", 0.2298, 0.3851, 0.8876], ["H", "4c", 0.2337, 0.3551, 0.1367], ["H", "4c", 0.2571, 0.4666, 0.5395], ["O", "4c", 0.0916, 0.0463, 0.4642], ["O", "4c", 0.1463, 0.0838, 0.9778], ["O", "4c", 0.1648, 0.9334, 0.3219], ["N", "4c", 0.0538, 0.0568, 0.7475], ["N", "4c", 0.0657, 0.5102, 0.3387], ["N", "4c", 0.1989, 0.4811, 0.4516], ["N", "4c", 0.238, 0.764, 0.1328], ["Cl", "4c", 0.1172, 0.5687, 0.8412]], "relaxed_in": "r²SCAN+rVV10", "starting_structure": "a measured one from the Crystallography Open Database"}, "ground_state": {"method": "r²SCAN+rVV10", "program": "dft", "energy_above_hull_meV_per_atom": 147, "magnetic_order": "none"}, "notes_on_the_results": {"notes": ["By Löwdin's projections, Cl's p orbital along the axis of Vzz holds 1.83 electrons, and the two across it 1.93 each on average. These counts move charge from anions to cations, so they compare only between sites with like neighbours, and to about 0.03 electron. In our tests an imbalance of under 0.2 electron followed the gradient poorly.", "Where the asymmetry is near 1, Vzz's sign and axis say little."]}, "run_times": {"this_property": ["r²SCAN+rVV10 single point with electric field gradients (58 atoms, 100 k-points): 29 s on 16 vCPUs (AMD EPYC).", "r²SCAN+rVV10 single point (58 atoms, 100 k-points): 48 s on 16 vCPUs (AMD EPYC).", "Together these used 21 vCPU-minutes."]}}